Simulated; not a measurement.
{"formula": "Ca2MnO4", "space_group": "I4_1/acd", "property": "refractive index and optical absorption", "method": {"name": "r²SCAN+U by independent particles, moved to HSE06's gap, without excitons, local fields, phonons or spin–orbit coupling", "program": "dft", "known_error": "We have no test on magnets, and in our tests on 54 other crystals with direct gaps over 1.2 eV, it missed the refractive index measured below the gap by 3% on average."}, "notes": ["In a magnet one shift for all transitions is crude, and those within an ion's own shell, which colour many such crystals, are missing.", "The onsets share the error of HSE06's gap. In our tests on 44 magnetic insulators of 3d metals, HSE06 missed the measured gap, mostly an edge of absorption, by 0.7 eV on average, and was usually too wide.", "Coordinates of k are in the reciprocal axes of the conventional cell.", "The remaining notes are on the crystal's structure and ground state.", "In our tests on oxides, the gap in r²SCAN with a U missed measured ones by 0.5 eV on average, and was about as often too wide as too narrow.", "r²SCAN+U can choose the wrong magnetic order, or give one to a crystal that really has none."], "values": {"refractive_index_at_long_wavelengths": 2.2, "electronic_permittivity": 4.86, "refractive_index_at_589_nm": 2.33, "refractive_index_at_589_nm_by_polarisation": {"across c": 2.34, "along c": 2.31}, "birefringence_at_long_wavelengths": 0.004, "birefringence_at_589_nm": 0.028, "abbe_number": null, "onset_of_direct_absorption_at_1_per_μm_eV": 2.93, "onset_above_band_gap_eV": 0.22, "onset_of_direct_absorption_at_10_per_μm_eV": 3.49, "direct_absorption_at_589_nm_per_μm": 0, "efficiency_of_an_ideal_solar_cell_0.5_μm_thick_by_direct_absorption_percent": 5.2}, "structure": {"origin_choice": 2, "cell": {"a": 5.169, "c": 24.134}, "sites": [["Ca", "16d", 0, 0.25, 0.0507], ["Mn", "8a", 0, 0.25, 0.375], ["O", "16d", 0, 0.25, 0.2945], ["O", "16f", 0.2053, 0.4553, 0.125]], "relaxed_in": "r²SCAN+U (U = 1.7 eV on Mn)", "starting_structure": "a calculated one from the Materials Project"}, "ground_state": {"method": "r²SCAN+U", "program": "dft", "energy_above_hull_meV_per_atom": 0, "magnetic_order": "antiferromagnetic"}, "notes_on_the_results": {"notes": ["Every transition is moved up by 1.10 eV, which makes the least direct gap 2.72 eV, as in HSE06. That is also its band gap.", "The transition across r²SCAN+U's least direct gap, at the zone-boundary point k = (0, 0, 1), is forbidden or nearly so: its Kane energy 2|p|²/m is under 0.01 eV. The first transition at that point whose mean Kane energy is 1 eV or more lies 0.41 eV higher.", "Some polarisation reaches 1 per μm at 2.92 eV, and at 3.54 eV all of them do, a spread of 0.62 eV. By axis, it is first reached at 2.92 eV across c and 3.54 eV along c.", "Up to 10 eV, the mean ε₂, smoothed, has 5 peaks, of which the lowest in energy and the most prominent are 3.2 at 3.8 eV, 4.4 at 4.4 eV, 4.9 at 5.6 eV and 4.3 at 7.1 eV.", "The mean index rises by 0.1188 from 656 to 486 nm, for an Abbe number of 11.2, which doesn't count, since the crystal absorbs at or near those wavelengths.", "Sunlight (AM1.5G) offers 3.8 mA/cm² above the band gap of 2.72 eV, of which a film 500 nm thick on a mirror, with no reflection at its front, absorbs 2.4. With only the radiative loss of a perfect absorber with that gap, a film's efficiency would be 5.2%."]}, "run_times": {"this_property": ["HSE06 single point with band energies (28 atoms, 25 k-points, bands at 4 k-points, spin-polarised): 62 s on 16 vCPUs (AMD EPYC).", "r²SCAN+U single point with independent-particle optics, 2 runs (28 atoms, 128 k-points, spin-polarised): 47 s (1 k-point for the optics, 98 empty bands) and 28 min (135 empty bands) on 16 vCPUs (AMD EPYC).", "Together these used 7.9 vCPU-hours."]}}